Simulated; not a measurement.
{"formula": "Ba2FeO4", "space_group": "P2_1/c", "property": "refractive index and optical absorption", "method": {"name": "r²SCAN+U by independent particles, moved to HSE06's gap, without excitons, local fields, phonons or spin–orbit coupling", "program": "dft", "known_error": "We have no test on magnets, and in our tests on 54 other crystals with direct gaps over 1.2 eV, it missed the refractive index measured below the gap by 3% on average."}, "notes": ["The onsets share the error of HSE06's gap. In our tests on 44 magnetic insulators of 3d metals, HSE06 missed the measured gap, mostly an edge of absorption, by 0.7 eV on average, and was usually too wide.", "The remaining notes are on the crystal's structure and ground state.", "A real form can lie above another if it is made at high pressure or temperature. DFT can also misrank two forms, as r²SCAN puts rutile above anatase, and hcp Co above bcc.", "In our tests on oxides, the gap in r²SCAN with a U missed measured ones by 0.5 eV on average, and was about as often too wide as too narrow.", "r²SCAN+U can choose the wrong magnetic order, or give one to a crystal that really has none."], "caution": "Some of these results are doubtful; see the notes after them.", "structure": {"cell": {"a": 6.136, "b": 7.672, "c": 11.484, "beta": 118.31}, "sites": [["Ba", "4e", 0.0251, 0.0065, 0.3032], ["Ba", "4e", 0.3213, 0.6536, 0.5782], ["Fe", "4e", 0.3414, 0.2218, 0.5836], ["O", "4e", 0.1294, 0.1871, 0.1324], ["O", "4e", 0.2429, 0.1639, 0.929], ["O", "4e", 0.3114, 0.5056, 0.1016], ["O", "4e", 0.3326, 0.7433, 0.3387]], "relaxed_in": "r²SCAN+U (U = 2.5 eV on Fe)", "starting_structure": "a measured one from the Crystallography Open Database"}, "values": {"refractive_index_at_long_wavelengths": 2.05, "electronic_permittivity": 4.21, "refractive_index_at_589_nm": 2.22, "refractive_index_at_589_nm_by_polarisation": {"nearly perpendicular to the ab plane": 2.08, "along b": 2.22, "at 4° from a": 2.34}, "birefringence_at_long_wavelengths": 0.154, "birefringence_at_589_nm": 0.259, "abbe_number": null, "onset_of_direct_absorption_at_1_per_μm_eV": 2.48, "onset_above_band_gap_eV": 0.0, "onset_of_direct_absorption_at_10_per_μm_eV": 2.53, "direct_absorption_at_589_nm_per_μm": 0, "efficiency_of_an_ideal_solar_cell_0.5_μm_thick_by_direct_absorption_percent": 10.3}, "ground_state": {"method": "r²SCAN+U", "program": "dft", "energy_above_hull_meV_per_atom": 34, "magnetic_order": "antiferromagnetic"}, "notes_on_the_results": {"notes": ["Every transition is moved up by 1.25 eV, which makes the least direct gap 2.48 eV, as in HSE06. That is also its band gap.", "The transition across r²SCAN+U's least direct gap is weak: its Kane energy 2|p|²/m is 0.02 eV, as a mean over polarisations. That is summed over the 3 transitions within about 0.03 eV of the lowest. The first transition at that point whose mean Kane energy is 1 eV or more lies 2.56 eV higher. But absorption is strong just above that gap, so the transition across the least direct gap doesn't describe the edge.", "The polarisations' onsets lie close together: their spread, from where one reaches 1 per μm to where all do, is 0.02 eV.", "Up to 9 eV, the mean ε₂, smoothed, has 5 peaks, of which the lowest in energy and the most prominent are 2.6 at 2.6 eV, 1.4 at 3.4 eV, 4.3 at 5.2 eV and 5.0 at 8.2 eV.", "The mean index rises by 0.6396 from 656 to 486 nm, for an Abbe number of 1.9, which doesn't count, since the crystal absorbs at or near those wavelengths.", "Sunlight (AM1.5G) offers 6.5 mA/cm² above the band gap of 2.48 eV, of which a film 500 nm thick on a mirror, with no reflection at its front, absorbs 5.2. With only the radiative loss of a perfect absorber with that gap, a film's efficiency would be 10.3%. That is as uncertain as the absorption near the edge.", "The shift exceeds the gap that it corrects, so the strength of the absorption near the edge is uncertain. Where that absorption is strong, the index is uncertain too, even at long wavelengths. In a magnet one shift for all transitions is crude, and those within an ion's own shell, which colour many such crystals, are missing.", "The remaining notes are on the crystal's structure and ground state.", "The crystal lies 34 meV per atom above another structure of this formula, one from our own calculations in space group Cmce."]}, "run_times": {"this_property": ["HSE06 single point with band energies (56 atoms, 9 k-points, bands at 1 k-point, spin-polarised): 90 s on 32 vCPUs (AMD EPYC).", "r²SCAN+U single point with independent-particle optics (56 atoms, 48 k-points, 310 empty bands, spin-polarised): 2.0 h on 32 vCPUs (AMD EPYC).", "r²SCAN+U single point with independent-particle optics (56 atoms, 48 k-points, 1 k-point for the optics, 194 empty bands, spin-polarised): 7.2 min on 16 vCPUs (AMD EPYC).", "Together these used 65 vCPU-hours."]}}